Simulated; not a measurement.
{"material": "amorphous Si₆₈C₂₂O₁₀ at 2.239 g/cm³", "nominal_atomic_percent": {"C": 22.0, "O": 10.0, "Si": 68.0}, "how_its_cells_were_made": "Learned potentials (NEPs) cooled 6 melts of about 100 atoms (starting temperature 3000 to 3600 K) at 6.6 to 32 K/ps, at the stated density. Of several coolings of each, the amorphous one of lowest energy was annealed by the learned potential PET-MAD. The amorphous ones were 6 from the NEP fitted to PBEsol. VASP, in r²SCAN+rVV10 without spin, then relaxed each glass's atoms at 0 K. Springs hindered gas molecules from forming while it was hot, and O from bonding to C or H. The density is an input. So fast a quench leaves far more dangling bonds than a real film has, and the composition may really crystallise or unmix.", "cell": "Number 2 of 6. One cell's values scatter about the glass's.", "atoms_in_the_cell": {"C": 22, "O": 10, "Si": 68}, "structure": {"method": "A learned potential's quench, last relaxed in r²SCAN+rVV10 by our DFT code.", "cubic_cell_side_angstrom": 12.007, "positions_angstrom": {"C": [[11.02, 10.45, 5.32], [10.39, 7.74, 9.93], [0.09, 1.74, 5.95], [10.59, 1.63, 8.64], [0.82, 6.01, 9.96], [10.89, 9.49, 2.7], [7.78, 9.21, 10.3], [9.03, 2.97, 6.85], [9.99, 10.59, 8.46], [10.33, 0.34, 1.53], [9.77, 1.33, 4.26], [6.95, 2.58, 4.43], [1.22, 9.14, 10.14], [11.54, 0.47, 10.8], [10.33, 3.78, 10.7], [0.07, 8.27, 7.48], [10.46, 9.92, 11.66], [8.19, 10.87, 3.43], [0.68, 11.34, 7.86], [0.39, 0.33, 3.31], [0.04, 4.02, 7.84], [0.99, 10.89, 0.77]], "O": [[8.64, 11.89, 11.26], [6.32, 11.36, 10.38], [2.77, 0.68, 6.0], [0.81, 2.87, 10.18], [3.27, 9.95, 8.27], [2.24, 11.62, 10.17], [2.78, 4.16, 9.01], [2.01, 1.85, 8.09], [8.87, 8.47, 4.33], [2.18, 1.38, 11.86]], "Si": [[9.12, 6.65, 6.52], [1.59, 8.41, 6.31], [7.59, 5.4, 9.24], [1.49, 3.21, 8.75], [11.68, 11.1, 2.11], [11.37, 10.07, 7.17], [9.11, 4.47, 2.11], [4.21, 7.24, 9.99], [11.33, 4.94, 9.3], [2.11, 8.55, 3.02], [0.55, 5.12, 6.38], [1.35, 7.71, 0.92], [8.44, 3.48, 10.39], [9.64, 9.42, 9.98], [4.28, 10.16, 0.29], [11.23, 11.96, 8.97], [8.54, 2.18, 5.27], [1.89, 10.49, 9.05], [8.02, 4.61, 6.89], [11.29, 2.23, 10.27], [5.6, 6.98, 11.98], [2.58, 10.53, 1.77], [9.77, 7.05, 11.64], [5.76, 1.03, 4.35], [7.41, 10.77, 11.5], [0.19, 7.77, 9.37], [2.03, 2.1, 1.31], [1.28, 0.11, 11.41], [10.51, 3.04, 3.48], [6.65, 10.25, 9.16], [2.25, 0.46, 2.98], [10.19, 11.74, 11.83], [4.71, 9.07, 8.26], [7.0, 11.04, 4.99], [7.61, 9.84, 1.79], [10.95, 2.65, 7.19], [2.97, 4.25, 1.51], [8.74, 1.79, 8.44], [10.62, 4.93, 0.21], [2.54, 5.8, 9.09], [0.29, 9.47, 11.76], [8.91, 0.5, 2.78], [7.55, 7.38, 10.81], [11.68, 1.64, 2.07], [4.14, 5.51, 4.96], [7.36, 3.45, 0.75], [8.29, 11.38, 7.77], [4.33, 7.82, 3.79], [11.37, 7.16, 6.05], [2.61, 6.26, 6.71], [7.01, 1.88, 2.56], [7.22, 5.73, 3.22], [6.46, 4.37, 5.0], [2.78, 3.75, 3.95], [5.45, 8.65, 1.69], [9.66, 9.87, 4.04], [5.65, 8.94, 5.57], [0.51, 3.33, 4.83], [11.34, 0.39, 4.82], [0.93, 5.68, 11.95], [1.43, 0.85, 6.94], [7.61, 7.59, 4.93], [9.83, 8.92, 1.16], [2.79, 8.58, 11.23], [3.44, 1.43, 4.66], [5.61, 5.01, 1.29], [9.64, 6.46, 8.78], [0.12, 9.0, 4.28]]}}, "density": {"method": "It's an input.", "g_per_cm3": 2.24}, "pressure": {"method": "The static pressure at that density, in r²SCAN+rVV10 by our DFT code.", "known_error": "It was within 1.5 GPa of VASP's in 19 films. It depends on the quench, and isn't a prediction of a deposited film's stress.", "gpa": -4.5}, "thermal_conductivity": {"method": "Calculated by the harmonic theory of Allen and Feldman, in r²SCAN+rVV10 without spin, by our plane-wave PAW DFT code. That relaxed the cell's atoms again at its volume, to 0.003 eV/Å, and found its force constants by perturbation theory, at 500 eV and the k-point (¼, ¼, ¼). They were interpolated to 4×4×4 wavevectors. The long-ranged forces of the Born charges are left out in this cell, where the filled and empty levels at that k-point, which may be a defect's, lie within 0.5 eV, and the levels there are smeared by 0.05 eV. A mode's diffusivity sums its couplings to the others by the heat flux, and we gave that sum's delta function a Gaussian's standard deviation of 1.3 meV, which is four spacings of the lower half of the modes. The modes have Bose–Einstein statistics, and the structure is frozen at every temperature. Anharmonicity, the long free paths of sound waves, any electrons' heat and a film's interfaces are left out.", "known_error": "It failed its check, and can read far too low. For 17 films of silicon nitride, silicon and carbon at room temperature, it gave a median 0.7 of the measured value, and 0.4 to 1.0 for eight in ten. It told them apart no better than one constant does. Hydrogenated silicon came out at a third of the measured value, and a bulk diamond-like carbon at under a tenth. Three carbon films read 0.8 to 1.5 at room temperature, and 0.4 to 0.9 at 100 K.", "cautions": ["Some of these results are doubtful; see the notes after them."], "at_300_k_w_per_m_k": 0.653, "along_x_y_and_z_at_300_k_w_per_m_k": [0.557, 0.695, 0.707], "by_temperature_w_per_m_k": {"100 K": 0.348, "150 K": 0.486, "200 K": 0.569, "250 K": 0.62, "300 K": 0.653, "400 K": 0.691, "500 K": 0.711, "600 K": 0.723}, "notes_on_the_results": {"cautions": ["In this cell, halving or doubling the Gaussian changes the value at 100 K by 16%."]}}, "notes_on_the_results": {"remarks": ["The cells that count have small voids, as 2% of their volume lies over 2.5 Å from any atom."]}, "run_times": ["r²SCAN+rVV10 relaxation, perturbation theory and Allen–Feldman sums in our DFT code (100 atoms): 653 s on 16 vCPUs (AMD EPYC)."]}